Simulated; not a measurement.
{"formula": "RbMgAsO4·6H2O", "space_group": "Pmn2_1", "property": "orbital make-up of the electronic states", "method": {"name": "r²SCAN+rVV10, with Löwdin's projections of the states", "program": "our DFT code", "known_error": "In our tests on 61 crystals, our DFT code and VASP agreed within 0.05 eV on a centre and 1 point on a share nine times in ten, but another choice of orbitals often changes a share by 10 to 60% of itself, and typically moves a centre by 0.1 eV, or by 0.3 for an early metal's d and 0.7 for a metal's p."}, "notes": ["Our DFT code projects the states on free atoms' orbitals, made orthogonal by Löwdin's method, and our own script averages over energy, so counts and shares are approximate.", "A shell's centre is the mean energy of the middle 80% of its filled states, over all its element's atoms, and its marks are the means around their 10% and 90% points. Its count includes its share of the bonds, so a formally empty shell has one too.", "What a shell has below the lowest energy that is counted, as in the 2s bands of N, O and F, is left out, so its count can be short.", "Energies are from the valence-band top, and states are counted down to −12 eV, or −17 for Rb 4p and As 4s. A shell may have gaps between its marks, so its centre is a mean and needn't be a level. Weight in a distant band can pull a mark far out, and the centre too.", "The shares of the highest filled and the lowest empty state are means over any states that are degenerate with them. Those within 0.3 eV can differ, since a flatter band nearby can outweigh that state.", "These states are calculated without spin–orbit coupling, which would split Rb 4p.", "The remaining notes are on the crystal's structure and ground state.", "The gap in r²SCAN+rVV10 is typically 20 to 30% too narrow, by our tests."], "caution": "Some of these results are doubtful; see the notes after them.", "structure": {"cell": {"a": 6.858, "b": 6.162, "c": 11.398}, "sites": [["Rb", "2a", 0, 0.1627, 0.01], ["Mg", "2a", 0, 0.1069, 0.3526], ["H", "2a", 0, 0.6564, 0.3855], ["H", "2a", 0, 0.7729, 0.5117], ["H", "4b", 0.1153, 0.4863, 0.235], ["H", "4b", 0.1776, 0.6998, 0.9221], ["H", "4b", 0.1773, 0.9076, 0.7052], ["H", "4b", 0.204, 0.2805, 0.5396], ["H", "4b", 0.2409, 0.8541, 0.2194], ["As", "2a", 0, 0.5219, 0.7174], ["O", "2a", 0, 0.4213, 0.2757], ["O", "2a", 0, 0.5493, 0.8642], ["O", "2a", 0, 0.7701, 0.6523], ["O", "2a", 0, 0.7968, 0.4249], ["O", "4b", 0.2037, 0.3916, 0.6723], ["O", "4b", 0.2092, 0.0081, 0.2355], ["O", "4b", 0.2233, 0.2087, 0.4626]], "relaxed_in": "r²SCAN+rVV10", "starting_structure": "a calculated one from the Materials Project"}, "values": {"filled_shells": {"Rb 4p": {"electrons_per_atom": 6.0, "centre_eV": -8.34, "lower_mark_eV": -8.4, "upper_mark_eV": -8.2}, "H 1s": {"electrons_per_atom": 0.4, "centre_eV": -6.28, "lower_mark_eV": -7.3, "upper_mark_eV": -3.7}, "As 4s": {"electrons_per_atom": 0.5, "centre_eV": -7.65, "lower_mark_eV": -8.2, "upper_mark_eV": -5.7}, "As 4p": {"electrons_per_atom": 1.2, "centre_eV": -3.64, "lower_mark_eV": -5.6, "upper_mark_eV": -2.5}, "O 2p": {"electrons_per_atom": 5.1, "centre_eV": -2.61, "lower_mark_eV": -6.7, "upper_mark_eV": -0.3}}, "shares_within_0.3_eV_of_the_valence_band_top_percent": {"O 2p": 98, "H 1s": 1, "the rest": 1}, "shares_within_0.3_eV_of_the_conduction_band_bottom_percent": {"H 1s": 17, "O 2p": 10, "As 4s": 10, "the rest": 62}, "shares_of_the_highest_filled_state_percent": {"O 2p": 99, "the rest": 1}, "shares_of_the_lowest_empty_state_percent": {"H 1s": 16, "As 4s": 9, "O 2p": 8, "the rest": 66}}, "ground_state": {"method": "r²SCAN+rVV10", "program": "our DFT code", "energy_above_hull_meV_per_atom": 0, "magnetic_order": "none"}, "notes_on_the_results": {"notes": ["The highest energy at which Rb 4p holds most of the states is −8.27 eV, and the next band begins 0.15 eV above that.", "The rest of the states lies in shells that aren't named, such as most elements' outer s, or in no orbital, as between the atoms. At the conduction-band bottom it is so large that the named shells are a poor description. Most metals' empty p shells aren't projected on, so their neighbours' counts and shares take in part of that weight."]}, "run_times": {"this_property": ["Our DFT code, r²SCAN+rVV10 single point with density of states (50 atoms, 48 k-points, 360-point k-mesh for the density of states): 1.9 min on 16 vCPUs (AMD EPYC)."]}}